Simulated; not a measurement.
{"formula": "Sr2Pd3GaSi4", "space_group": "P-4m2", "property": "plasma frequency and Fermi velocity", "method": {"name": "r²SCAN", "program": "The DFT code and BoltzTraP2 26.3.1", "known_error": "In our tests on 28 metals, its plasma frequencies missed the measured ones by 13% in the median and were mostly too high, most of all in the magnets Fe and FeSn, at 1.7 and 2.6 times the measured."}, "notes": ["BoltzTraP2 interpolated the bands from 276 irreducible k-points. The sums over the Fermi surface are at 300 K, without spin–orbit coupling. The plasma frequency is Drude's, unscreened. All electrons are taken to have one mean free path λ, which isn't calculated. Correlations that make electrons heavier are left out."], "structure": {"cell": {"a": 4.238, "c": 10.369}, "sites": [["Sr", "2g", 0, 0.5, 0.2533], ["Pd", "1a", 0, 0, 0], ["Pd", "2g", 0, 0.5, 0.6208], ["Ga", "1b", 0.5, 0.5, 0], ["Si", "1c", 0.5, 0.5, 0.5], ["Si", "1d", 0, 0, 0.5], ["Si", "2g", 0, 0.5, 0.8622]], "relaxed_in": "r²SCAN", "starting_structure": "a calculated one from the Alexandria database"}, "values": {"plasma_frequency_eV": 4.93, "rms_fermi_velocity_1e5_m_per_s": 7.12, "resistivity_times_mean_free_path_1e-16_ohm_m2": 14.7, "lowest_plasma_frequency_eV": 3.33, "highest_plasma_frequency_eV": 5.56, "resistivity_times_mean_free_path_along_best_axis_1e-16_ohm_m2": 11.8, "resistivity_times_mean_free_path_along_worst_axis_1e-16_ohm_m2": 29.0}, "ground_state": {"method": "r²SCAN", "program": "dft", "energy_above_hull_meV_per_atom": 20, "magnetic_order": "none"}, "notes_on_the_results": {"notes": ["The plasma frequency is 5.56 eV in the ab plane and 3.33 along c, with a root mean square of 4.93. On their own k-mesh, these sums have 0.34 states per eV and atom at the Fermi level.", "The resistivity times λ is 11.8 × 10⁻¹⁶ Ω m² in the ab plane and 29.0 along c, with a harmonic mean of 14.7."]}, "run_times": {"this_property": ["r²SCAN single point with band energies (10 atoms, 256 k-points, bands at 50 k-points): 21 s on 4 vCPUs (AMD EPYC).", "r²SCAN single point with band energies, 4 runs (10 atoms, 256 k-points): from 14 s (bands at 126 k-points) to 19 s (bands at 320 k-points) on 16 vCPUs (AMD EPYC), summing to 69 s.", "BoltzTraP2, band interpolation and Boltzmann transport, 3 runs (10 atoms): from 5 s (5 bands, 50 irreducible k-points) to 6 s (6 bands, 276 irreducible k-points) on 4 vCPUs (Intel Xeon), summing to 16 s.", "Together these used 21 vCPU-minutes."]}}